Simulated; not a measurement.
{"formula": "SrZn2GaSn", "space_group": "I4mm", "property": "electric field gradients and quadrupole couplings", "method": {"name": "r²SCAN", "program": "dft", "known_error": "In our tests on 74 crystals, 83 quadrupole couplings of various elements lay typically 10% from the measured ones, and within 25% four times in five, though small ones can be far off."}, "notes": ["The gradients are for atoms at rest. Vzz is the tensor's principal value of largest size. A coupling is the size of eQVzz/h, for the isotope's tabulated quadrupole moment Q (Stone, IAEA, INDC(NDS)-0833, 2021).", "Spin–orbit coupling is left out, which can move the gradients at and beside Sn. In our tests it moved some heavy elements' by next to nothing, and Bi's in Bi₂Se₃ by over half."], "caution": "Some of these results are doubtful; see the notes after them.", "values": {"sites": {"Sr": {"Vzz_1e21_V_per_m2": 2.12, "asymmetry": 0.0, "isotope": "87Sr", "quadrupole_coupling_size_MHz": 15.6, "highest_NQR_line_MHz": 2.6}, "Zn": {"Vzz_1e21_V_per_m2": -2.96, "asymmetry": 0.47, "isotope": "67Zn", "quadrupole_coupling_size_MHz": 8.74, "highest_NQR_line_MHz": 2.52}, "Ga": {"Vzz_1e21_V_per_m2": 2.46, "asymmetry": 0.0, "Vzz_axis": "along c (towards a neighbouring Sn)", "isotope": "69Ga", "quadrupole_coupling_size_MHz": 10.2, "highest_NQR_line_MHz": 5.09}, "Sn": {"Vzz_1e21_V_per_m2": 2.12, "asymmetry": 0.0}}}, "structure": {"cell": {"a": 4.424, "c": 11.321}, "sites": [["Sr", "2a", 0, 0, 0], ["Zn", "4b", 0, 0.5, 0.2323], ["Ga", "2a", 0, 0, 0.6155], ["Sn", "2a", 0, 0, 0.3756]], "relaxed_in": "r²SCAN", "starting_structure": "a calculated one from the Open Quantum Materials Database"}, "ground_state": {"method": "r²SCAN", "program": "dft", "energy_above_hull_meV_per_atom": 11, "magnetic_order": "none"}, "notes_on_the_results": {"notes": ["By Löwdin's projections, Ga's p orbital along the axis of Vzz holds 0.85 electrons, and the two across it 1.03 each on average. These counts move charge from anions to cations, so they compare only between sites with like neighbours, and to about 0.03 electron. In our tests an imbalance of under 0.2 electron followed the gradient poorly.", "At Sr, Zn and Sn, a coarser mesh of k-points may change the gradient by up to a quarter, or by 0.04 × 10²¹ V/m² where it is small."]}, "run_times": {"this_property": ["r²SCAN single point with electric field gradients (5 atoms, 4,000 k-points): 15 s on 16 vCPUs (AMD EPYC).", "r²SCAN single point with electric field gradients (5 atoms, 1,600 k-points): 18 s on 4 vCPUs (AMD EPYC).", "r²SCAN single point (5 atoms, 864 k-points): 14 s on 4 vCPUs (AMD EPYC).", "Together these used 6.1 vCPU-minutes."]}}